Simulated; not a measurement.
{"formula": "Cs2Hg3Sn2S8", "space_group": "P-1", "property": "infrared spectrum", "method": {"name": "r²SCAN+rVV10, from the harmonic vibrations at Γ and the Born charges, with the response to a field in r²SCAN", "program": "dft", "known_error": "In our tests of r²SCAN on 200 measured infrared and Raman lines of 41 crystals, half of the frequencies were within 1.6% and nine in ten within 7%, soft ones worst, but no intensity was compared with a measurement."}, "notes": ["By symmetry, the optical modes are 21Ag, seen in Raman spectra alone; and 21Au, seen in infrared spectra alone.", "Only a few kinds of bond are examined in naming a mode's motion, so it may also stretch others.", "The lines are at their harmonic, transverse frequencies. Stability away from Γ wasn't calculated. Intensities are areas, averaged over directions and for a mole of the formula as it's written. A relative one has the largest as 100, and is null where symmetry forbids the line. Only the main shares of the kinetic energy are given.", "The values leave out spin–orbit coupling.", "The remaining notes are on the crystal's structure and ground state.", "The gap in r²SCAN+rVV10 is typically 20 to 30% too narrow, by our tests."], "caution": "Some of these results are doubtful; see the notes after them.", "structure": {"cell": {"a": 6.818, "b": 7.895, "c": 9.124, "alpha": 107.66, "beta": 92.71, "gamma": 109.44}, "sites": [["Cs", "2i", 0.3877, 0.5423, 0.7524], ["Hg", "1a", 0, 0, 0], ["Hg", "2i", 0.1652, 0.9135, 0.622], ["Sn", "2i", 0.2432, 0.8328, 0.2379], ["S", "2i", -0.0068, 0.6987, -0.0036], ["S", "2i", 0.1662, 0.6364, 0.3982], ["S", "2i", 0.2272, 0.1362, 0.3842], ["S", "2i", 0.4245, 0.1385, 0.8507]], "relaxed_in": "r²SCAN+rVV10", "starting_structure": "a calculated one from the Materials Project"}, "values": {"infrared_active_lines": 21, "strongest_line_cm-1": 328, "its_intensity_km_per_mol": 502, "total_intensity_km_per_mol": 3344, "highest_polar_longitudinal_frequency_cm-1": 371, "lines": [{"frequency_cm-1": 28, "symmetry": "Ag", "relative_intensity": null, "raman_active": true, "kinetic_energy": "Hg 68%"}, {"frequency_cm-1": 31, "symmetry": "Au", "relative_intensity": 3, "raman_active": false, "kinetic_energy": "Hg 82%"}, {"frequency_cm-1": 33, "symmetry": "Ag", "relative_intensity": null, "raman_active": true, "kinetic_energy": "Hg 56%, Cs 32%"}, {"frequency_cm-1": 37, "symmetry": "Au", "relative_intensity": 4, "raman_active": false, "kinetic_energy": "Hg 58%, Cs 34%"}, {"frequency_cm-1": 44, "symmetry": "Au", "relative_intensity": 0, "raman_active": false, "kinetic_energy": "Hg 60%, Cs 28%"}, {"frequency_cm-1": 45, "symmetry": "Ag", "relative_intensity": null, "raman_active": true, "kinetic_energy": "Hg 52%, Cs 31%"}, {"frequency_cm-1": 47, "symmetry": "Ag", "relative_intensity": null, "raman_active": true, "kinetic_energy": "Cs 64%"}, {"frequency_cm-1": 48, "symmetry": "Au", "relative_intensity": 0, "raman_active": false, "kinetic_energy": "Cs 69%, Hg 23%"}, {"frequency_cm-1": 48, "symmetry": "Ag", "relative_intensity": null, "raman_active": true, "kinetic_energy": "Cs 56%, Hg 31%"}, {"frequency_cm-1": 51, "symmetry": "Ag", "relative_intensity": null, "raman_active": true, "kinetic_energy": "Cs 61%, Hg 22%"}, {"frequency_cm-1": 52, "symmetry": "Au", "relative_intensity": 0, "raman_active": false, "kinetic_energy": "Hg 81%"}, {"frequency_cm-1": 58, "symmetry": "Au", "relative_intensity": 10, "raman_active": false, "kinetic_energy": "Cs 63%, Hg 24%"}, {"frequency_cm-1": 71, "symmetry": "Ag", "relative_intensity": null, "raman_active": true, "kinetic_energy": "S 57%, Cs 18%, Sn 16%"}, {"frequency_cm-1": 76, "symmetry": "Ag", "relative_intensity": null, "raman_active": true, "kinetic_energy": "Sn 48%, S 33%"}, {"frequency_cm-1": 77, "symmetry": "Au", "relative_intensity": 30, "raman_active": false, "kinetic_energy": "S 35%, Cs 28%, Sn 27%"}, {"frequency_cm-1": 82, "symmetry": "Au", "relative_intensity": 17, "raman_active": false, "kinetic_energy": "S 44%, Sn 29%, Hg 23%"}, {"frequency_cm-1": 86, "symmetry": "Au", "relative_intensity": 21, "raman_active": false, "kinetic_energy": "S 46%, Hg 32%, Sn 16%"}, {"frequency_cm-1": 89, "symmetry": "Ag", "relative_intensity": null, "raman_active": true, "kinetic_energy": "Sn 50%, S 36%"}, {"frequency_cm-1": 98, "symmetry": "Ag", "relative_intensity": null, "raman_active": true, "kinetic_energy": "S 63%, Sn 25%"}, {"frequency_cm-1": 101, "symmetry": "Au", "relative_intensity": 4, "raman_active": false, "kinetic_energy": "S 73%, Sn 16%"}, {"frequency_cm-1": 109, "symmetry": "Ag", "relative_intensity": null, "raman_active": true, "kinetic_energy": "S 81%"}, {"frequency_cm-1": 123, "symmetry": "Au", "relative_intensity": 0, "raman_active": false, "kinetic_energy": "S 81%"}, {"frequency_cm-1": 128, "symmetry": "Ag", "relative_intensity": null, "raman_active": true, "kinetic_energy": "S 82%"}, {"frequency_cm-1": 136, "symmetry": "Au", "relative_intensity": 27, "raman_active": false, "kinetic_energy": "S 60%, Sn 31%"}, {"frequency_cm-1": 142, "symmetry": "Au", "relative_intensity": 47, "raman_active": false, "kinetic_energy": "S 72%, Sn 24%"}, {"frequency_cm-1": 145, "symmetry": "Ag", "relative_intensity": null, "raman_active": true, "kinetic_energy": "S 82%, Sn 16%"}, {"frequency_cm-1": 223, "symmetry": "Au", "relative_intensity": 77, "raman_active": false, "kinetic_energy": "S 92%", "motion": "stretches Hg–S"}, {"frequency_cm-1": 231, "symmetry": "Ag", "relative_intensity": null, "raman_active": true, "kinetic_energy": "S 93%", "motion": "stretches Hg–S"}, {"frequency_cm-1": 257, "symmetry": "Au", "relative_intensity": 55, "raman_active": false, "kinetic_energy": "S 90%", "motion": "stretches Hg–S"}, {"frequency_cm-1": 259, "symmetry": "Ag", "relative_intensity": null, "raman_active": true, "kinetic_energy": "S 91%", "motion": "stretches Hg–S"}, {"frequency_cm-1": 279, "symmetry": "Au", "relative_intensity": 65, "raman_active": false, "kinetic_energy": "S 88%", "motion": "stretches Hg–S"}, {"frequency_cm-1": 286, "symmetry": "Ag", "relative_intensity": null, "raman_active": true, "kinetic_energy": "S 91%", "motion": "stretches Hg–S"}, {"frequency_cm-1": 321, "symmetry": "Ag", "relative_intensity": null, "raman_active": true, "kinetic_energy": "S 86%", "motion": "stretches Sn–S"}, {"frequency_cm-1": 326, "symmetry": "Ag", "relative_intensity": null, "raman_active": true, "kinetic_energy": "S 97%", "motion": "stretches Hg–S"}, {"frequency_cm-1": 328, "symmetry": "Au", "relative_intensity": 100, "raman_active": false, "kinetic_energy": "S 84%", "motion": "stretches Sn–S"}, {"frequency_cm-1": 334, "symmetry": "Au", "relative_intensity": 24, "raman_active": false, "kinetic_energy": "S 96%", "motion": "stretches Sn–S"}, {"frequency_cm-1": 341, "symmetry": "Ag", "relative_intensity": null, "raman_active": true, "kinetic_energy": "S 85%, Sn 15%", "motion": "stretches Sn–S"}, {"frequency_cm-1": 344, "symmetry": "Ag", "relative_intensity": null, "raman_active": true, "kinetic_energy": "S 87%", "motion": "stretches Sn–S"}, {"frequency_cm-1": 347, "symmetry": "Au", "relative_intensity": 70, "raman_active": false, "kinetic_energy": "S 79%, Sn 20%", "motion": "stretches Sn–S"}, {"frequency_cm-1": 352, "symmetry": "Au", "relative_intensity": 88, "raman_active": false, "kinetic_energy": "S 78%", "motion": "stretches Sn–S and Hg–S"}, {"frequency_cm-1": 355, "symmetry": "Ag", "relative_intensity": null, "raman_active": true, "kinetic_energy": "S 77%, Sn 23%", "motion": "stretches Sn–S"}, {"frequency_cm-1": 355, "symmetry": "Au", "relative_intensity": 23, "raman_active": false, "kinetic_energy": "S 77%", "motion": "stretches Sn–S and Hg–S"}]}, "ground_state": {"method": "r²SCAN+rVV10", "program": "dft", "energy_above_hull_meV_per_atom": 0, "magnetic_order": "none"}, "notes_on_the_results": {"notes": ["The second strongest line, at 352 cm⁻¹, is 88% as strong as the strongest, so a small error could make them change places.", "The Born charges, as means over directions and each element's atoms, are 1.42 for Cs, 1.87 for Hg, 2.96 for Sn and −1.80 for S. A line's dipole needn't follow from the mean Born charges, since their principal values run from 0.72 to 2.66 for Hg, from 2.07 to 3.60 for Sn and from −2.80 to −0.92 for S."]}, "run_times": {"this_property": ["r²SCAN+rVV10 finite-difference Γ-point phonons with their ground state (15 atoms, 48 k-points): 2.7 min on 16 vCPUs (AMD EPYC).", "r²SCAN DFPT permittivity and Born charges with their ground state (15 atoms, 48 k-points, further k-points of its own for the field's response): 1.8 min on 16 vCPUs (Intel Xeon).", "Together these used 72 vCPU-minutes."]}}